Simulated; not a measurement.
{"formula": "YScPt2", "space_group": "Amm2", "property": "relaxed structure and formation energy", "method": {"name": "r²SCAN", "program": "our DFT code", "known_error": "On alloys and other crystals with few anions or none in our tests, it missed measured formation enthalpies by 0.05 eV per atom and volumes by 1.5% on average. Its competing phases and elements may have used any of our builds. Put on one zero, their energies agreed within 0.13 meV per atom in nine of ten, but about one magnetic run in fifty ended in another state."}, "notes": ["A learned potential took the relaxation's first steps, and DFT finished it. No distortion of lower symmetry was looked for, except any that an order of spins or orbitals brings, so the crystal may be unstable against one.", "The values with spin–orbit coupling rest on a further run, with no atom moved. All the others leave it out. In our tests on six compounds, our DFT code and VASP differed by 0.01 eV per atom on average in the coupling's effect on the formation energy.", "The hull is built from a list of measured and predicted phases of these elements, in the same method. Most of those were relaxed by a learned potential and then loosely by DFT, which in a few left the potential's cell as it was.", "In our tests the cohesive energies of 22 transition metals missed by 0.4 eV per atom on average, and a compound carries its elements' errors in proportion.", "The states at the Fermi level are averaged over about 0.1 eV.", "A label such as Pt1 counts that element's sites, in the structure's order.", "The formation energy is relative to hcp Y (ferromagnetic in r²SCAN, unlike the real metal; the moments lower that metal by about 40 meV per Y atom), hcp Sc (ferromagnetic in r²SCAN, unlike the real metal; the moments lower that metal by about 40 meV per Sc atom) and fcc Pt."], "structure": {"cell": {"a": 4.416, "b": 3.615, "c": 10.232}, "sites": [["Y", "2a", 0, 0, 0], ["Sc", "2b", 0.5, 0, 0.2775], ["Pt", "2a", 0, 0, 0.7291], ["Pt", "2b", 0.5, 0, 0.5546]], "relaxed_in": "r²SCAN", "before_relaxation": {"source": "a calculated one from the Alexandria database", "space_group": "Amm2", "cell": {"a": 4.468, "b": 3.602, "c": 10.3}, "sites": [["Y", "2a", 0, 0, 0], ["Sc", "2b", 0.5, 0, 0.2786], ["Pt", "2a", 0, 0, 0.7298], ["Pt", "2b", 0.5, 0, 0.5548]]}}, "values": {"formation_energy_eV_per_atom": -1.281, "energy_above_hull_meV_per_atom": 61, "cohesive_energy_eV_per_atom": 6.16, "band_gap_eV": 0.0, "states_at_fermi_level_per_eV_per_atom": 0.69, "unenhanced_sommerfeld_coefficient_mJ_per_K2_per_mol_of_atoms": 1.63, "density_g_per_cm3": 10.65, "volume_Å3_per_atom": 20.42, "magnetic_order": "none", "formation_energy_with_spin_orbit_eV_per_atom": -1.25, "band_gap_with_spin_orbit_eV": 0.0, "states_at_fermi_level_with_spin_orbit_per_eV_per_atom": 0.69, "dimensions_of_bonding": 3, "is_polar": true, "nearest_neighbours_Å": {"Y–Pt": 2.77, "Sc–Pt": 2.83}, "neighbours": {"Y": "7 Pt (1 at 2.77, 4 at 2.91 and 2 at 2.96 Å), 6 Sc (2 at 3.60 and 4 at 3.65 Å) and 2 Y at 3.61 Å", "Sc": "7 Pt (1 at 2.83, 4 at 2.90 and 2 at 2.91 Å), 6 Y (2 at 3.60 and 4 at 3.65 Å) and 2 Sc at 3.61 Å", "Pt1": "3 Y (1 at 2.77 and 2 at 2.96 Å), 2 Pt at 2.84 Å and 4 Sc at 2.90 Å", "Pt2": "3 Sc (1 at 2.83 and 2 at 2.91 Å), 2 Pt at 2.84 Å and 4 Y at 2.91 Å"}, "lowest_mixture_of_other_formulas": [{"formula": "ScPt", "space_group": "Cmcm", "share_of_atoms": 0.5, "formation_energy_eV_per_atom": -1.32, "structure_is_from": "OQMD"}, {"formula": "YPt", "space_group": "Pnma", "share_of_atoms": 0.5, "formation_energy_eV_per_atom": -1.351, "structure_is_from": "the Materials Project"}], "energy_above_that_mixture_meV_per_atom": 54}, "notes_on_the_results": {"notes": ["The crystal lies 61 meV per atom above another structure of this formula, one from our own calculations in space group Cmcm. That structure has a formation energy of −1.342 eV per atom and 19.7 Å³ per atom, and is listed with 8 atoms in its primitive cell. On its own mesh of k-points, that structure's gap is zero in r²SCAN.", "The ScPt in the mixture lies 15 meV per atom below a measured form, which is in space group Pm-3m (COD 1523662).", "No lower state came from starting with parallel or opposed spins."]}, "run_times": {"relaxation_and_ground_state": ["The learned potential PET-MAD, first guess at the structure, which DFT may not use (4 atoms): 11 s on 4 vCPUs (AMD EPYC).", "Our DFT code, r²SCAN single point, 11 runs: from 9 s (4 atoms, 420 k-points, spin-polarised, light settings) to 55 s (8 atoms, 192 k-points, spin-polarised, light settings) on 4 vCPUs, summing to 4.9 min.", "Our DFT code, r²SCAN relaxation (4 atoms, 480 k-points, 6 steps): 28 s on 4 vCPUs (Intel Xeon).", "Our DFT code, r²SCAN relaxation (4 atoms, 2,700 k-points, 7 steps): 44 s on 16 vCPUs (Intel Xeon).", "Our DFT code, r²SCAN single point with band energies (4 atoms, 576 k-points, bands at 446 k-points): 17 s on 4 vCPUs (AMD EPYC).", "Our DFT code, r²SCAN single point with density of states (4 atoms, 1,944 k-points): 23 s on 4 vCPUs (AMD EPYC).", "Our DFT code, r²SCAN+SOC single point with density of states (4 atoms, 1,944 k-points): 37 s on 16 vCPUs (Intel Xeon).", "Together these used 46 vCPU-minutes."]}}